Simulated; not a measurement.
{"material": "amorphous Ge₃₉Sn₈Te₅₃", "nominal_atomic_percent": {"Ge": 39.0, "Sn": 8.0, "Te": 53.0}, "how_its_cells_were_made": "A learned potential (a NEP) cooled 6 melts of about 100 atoms (starting temperature 1200 K) at 0.7 to 2.1 K/ps, under 0.3 GPa, and another, PET-MAD, annealed them. VASP, in r²SCAN+rVV10 without spin, then relaxed each glass's atoms and volume at 0 K. The melts were cooled under a load, which was chosen to bring six trial glasses near their measured densities. So fast a quench leaves more disorder than a real glass has, and the composition may really crystallise or unmix.", "cell": "Number 1 of 6. One cell's values scatter about the glass's.", "atoms_in_the_cell": {"Ge": 39, "Sn": 8, "Te": 53}, "structure": {"method": "A learned potential's quench, last relaxed in r²SCAN+rVV10 by our DFT code.", "cubic_cell_side_angstrom": 14.592, "positions_angstrom": {"Ge": [[5.31, 4.79, 9.57], [11.34, 4.14, 5.38], [7.53, 10.01, 0.78], [5.11, 9.96, 7.1], [7.19, 5.58, 6.36], [9.25, 10.67, 6.1], [1.42, 3.37, 8.5], [0.8, 12.29, 12.09], [7.91, 5.23, 2.52], [3.25, 13.59, 11.14], [5.08, 9.94, 1.16], [11.91, 9.32, 8.8], [6.24, 2.36, 12.82], [9.6, 3.32, 11.21], [5.81, 6.27, 13.82], [13.13, 3.62, 13.73], [6.56, 13.85, 7.69], [13.51, 13.28, 5.28], [9.4, 12.15, 10.2], [5.5, 1.35, 6.67], [11.67, 7.41, 4.52], [2.53, 8.5, 13.6], [6.07, 9.63, 11.66], [2.87, 2.52, 10.54], [13.54, 1.39, 1.95], [8.77, 9.01, 2.69], [2.18, 6.06, 5.45], [2.25, 13.43, 1.55], [10.03, 14.38, 6.8], [13.43, 8.06, 12.64], [7.91, 12.25, 14.42], [1.86, 11.39, 5.14], [8.2, 8.47, 9.55], [9.9, 2.15, 0.23], [3.0, 12.53, 8.76], [11.52, 1.57, 5.82], [1.26, 2.39, 14.5], [14.36, 4.88, 3.16], [6.0, 6.71, 3.25]], "Sn": [[1.3, 5.59, 11.45], [0.49, 9.86, 1.2], [2.66, 2.41, 4.32], [7.92, 1.27, 2.57], [1.39, 8.85, 8.17], [10.83, 10.94, 12.62], [13.22, 5.62, 8.67], [12.38, 0.66, 10.22]], "Te": [[11.42, 12.14, 7.02], [14.16, 7.45, 3.27], [11.72, 7.26, 10.78], [4.43, 12.61, 6.5], [0.12, 12.64, 0.15], [14.56, 3.88, 5.57], [10.38, 12.77, 0.21], [7.97, 13.63, 5.38], [7.8, 8.27, 13.47], [10.66, 4.53, 8.01], [9.87, 8.24, 7.38], [4.23, 10.81, 13.44], [6.05, 7.19, 8.43], [8.68, 1.1, 12.64], [6.94, 3.31, 7.84], [7.21, 12.29, 11.85], [14.15, 10.88, 3.82], [4.82, 5.1, 4.92], [13.66, 3.63, 11.03], [3.68, 11.54, 2.76], [12.31, 9.33, 0.04], [2.95, 8.85, 5.63], [7.21, 4.69, 11.61], [1.11, 0.61, 11.18], [9.39, 0.23, 9.32], [1.33, 14.37, 3.86], [7.6, 10.97, 8.54], [4.16, 7.22, 11.85], [9.84, 6.8, 1.79], [0.84, 9.49, 11.63], [0.66, 11.79, 7.71], [11.74, 0.05, 3.58], [8.71, 3.7, 4.49], [3.44, 0.76, 0.29], [3.87, 10.09, 9.54], [2.65, 5.73, 8.07], [5.12, 1.1, 10.46], [10.92, 10.0, 3.74], [6.32, 13.89, 0.95], [13.51, 0.9, 7.43], [12.89, 12.27, 11.03], [6.93, 8.8, 4.56], [4.14, 7.46, 1.45], [12.29, 0.97, 14.1], [13.37, 8.12, 6.79], [1.92, 4.37, 1.75], [12.22, 3.78, 2.19], [5.26, 0.98, 4.04], [6.7, 3.51, 0.99], [2.86, 1.44, 7.16], [0.21, 6.33, 14.05], [3.1, 3.78, 12.9], [10.51, 4.51, 13.53]]}}, "density": {"method": "The volume that VASP's r²SCAN+rVV10 gave after the learned potential's quench.", "known_error": "It was about 4% under the measured density in 32 chalcogenide glasses and films.", "g_per_cm3": 5.64}, "thermal_conductivity": {"method": "Calculated by the harmonic theory of Allen and Feldman, in r²SCAN+rVV10 without spin, by our plane-wave PAW DFT code. That relaxed the cell's atoms again at its volume, to 0.003 eV/Å, and found its force constants by perturbation theory, at 300 eV and Γ. They were interpolated to 4×4×4 wavevectors. The long-ranged forces of the Born charges are left out in this cell, where the filled and empty levels at that k-point, which may be a defect's, lie within 0.5 eV, and the levels there are smeared by 0.05 eV. A mode's diffusivity sums its couplings to the others by the heat flux, and we gave that sum's delta function a Gaussian's standard deviation of 0.31 meV, which is four spacings of the lower half of the modes. The modes have Bose–Einstein statistics, and the structure is frozen at every temperature. Anharmonicity, the long free paths of sound waves, any electrons' heat and a film's interfaces are left out.", "known_error": "It usually reads low, and it failed its check on changes. For about 35 chalcogenide glasses and films at room temperature, it gave a median of about 0.75 of the measured value, and 0.6 to 1.15 for eight in ten. Most bulk selenides read about 0.7, as did Ge₂Sb₂Te₅, the best-measured film, while one laboratory's films and two Te-rich glasses mostly read high. It followed the changes among bulk Ge–Ga–Se glasses, but among like tellurides it did worse than assuming none. Other temperatures are unchecked, and many such glasses soften or crystallise below 600 K.", "at_300_k_w_per_m_k": 0.172, "along_x_y_and_z_at_300_k_w_per_m_k": [0.168, 0.18, 0.167], "by_temperature_w_per_m_k": {"100 K": 0.161, "150 K": 0.167, "200 K": 0.17, "250 K": 0.171, "300 K": 0.172, "400 K": 0.172, "500 K": 0.173, "600 K": 0.173}}, "notes_on_the_results": {"remarks": ["4 of the 6 melts showed Bragg peaks at first, and ended amorphous only when cooled again, faster."]}, "run_times": ["r²SCAN+rVV10 relaxation, perturbation theory and Allen–Feldman sums in our DFT code (100 atoms): 1,039 s on 16 vCPUs (AMD EPYC)."]}